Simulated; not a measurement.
{"formula": "SrEuSi2N4", "space_group": "I-4", "property": "magnetic ordering temperature, exchange couplings and magnons", "method": {"name": "r²SCAN+U (U = 5.4 eV on Eu) linear response, with a classical Monte Carlo", "program": "The DFT code and UppASD 6.0.2", "known_error": "It gave 0.5 to 2.9 times the measured one, and came within a quarter for none."}, "notes": ["The spins are turned slightly, with all the electrons free to relax, and the energy is mapped on E = −Σ J e·e over pairs of unit vectors, so a positive J favours parallel spins.", "The Curie–Weiss temperature is much rougher than an ordering temperature, and can have the wrong sign where couplings compete.", "A coupling's neighbours are the number of such pairs that an atom of its first site has, on average.", "With the same couplings, quantum spins S would have mean-field and Curie–Weiss temperatures (S + 1)/S times as large as these classical ones.", "The model leaves out the spins' dipolar energy, which matters where they order at a few kelvin.", "With a U the couplings and magnons may still be too strong. Classical spins order too low, which can hide that in the temperature.", "The remaining notes are on the crystal's structure and ground state.", "r²SCAN can make the volume of a compound of divalent Eu 5% too small.", "r²SCAN puts europium's filled 4f states too high, so the real gap may be much wider than r²SCAN's.", "r²SCAN can choose the wrong magnetic order, or give one to a crystal that really has none."], "values": {"curie_temperature_K": 5.5, "mean_field_temperature_K": 6.9, "curie_weiss_temperature_K": 6.9, "model_keeps_the_order": true, "magnon_bandwidth_meV": 0.8, "spin_wave_stiffness_meV_Å2": 2.4, "exchange_stiffness_pJ_per_m": 0.06, "mean_spins_with_what_they_induce_μB": {"Eu": 7.0}, "chief_couplings": [{"pair": "Eu–Eu", "distance_Å": 5.23, "neighbours": 8, "J_meV": 0.18}, {"pair": "Eu–Eu", "distance_Å": 5.4, "neighbours": 4, "J_meV": 0.09}]}, "structure": {"cell": {"a": 5.404, "c": 7.137}, "sites": [["Sr", "2a", 0, 0, 0], ["Eu", "2c", 0, 0.5, 0.25], ["Si", "2b", 0, 0, 0.5], ["Si", "2d", 0, 0.5, 0.75], ["N", "8g", 0.1243, 0.2495, 0.6253]], "relaxed_in": "r²SCAN", "starting_structure": "a calculated one from the Open Quantum Materials Database"}, "ground_state": {"method": "r²SCAN", "program": "dft", "energy_above_hull_meV_per_atom": 59, "magnetic_order": "ferromagnetic"}, "notes_on_the_results": {"notes": ["Europium's couplings are weak, so they can be sensitive to the PAW data, to the U, and to the orbitals on which that acts, which here are orthogonalised pseudo-atomic ones.", "In this calculation it is an insulator.", "All of one atom's couplings add up to: Eu +1.78 meV. The model fades them out between 7 and 14 Å, and each sum is of the faded ones, though the chief couplings are given whole.", "In the model this order is stable against every small turn, so no spiral, canting or other order lies lower.", "The magnons are from linear spin-wave theory without anisotropy. Their stiffness is the geometric mean of three principal values that run from 2.2 to 2.7 meV Å².", "The response is on a k-mesh of 216 points, with a smearing of 0.05 eV."]}, "run_times": {"this_property": ["r²SCAN+U single point (8 atoms, 5×5×5 k-mesh, spin-polarised, light settings): 11 s on 4 vCPUs (Intel Xeon).", "r²SCAN+U single point with exchange couplings (8 atoms, 6×6×6 k-mesh, spin-polarised): 3.8 min on 4 vCPUs (Intel Xeon).", "UppASD, classical Heisenberg Monte Carlo temperature scan with the model's ground state and spin waves (1 spin and 51 couplings per cell, supercells of some thousands of spins): 99 s on 2 vCPUs (AMD EPYC).", "Together these used 19 vCPU-minutes."]}}